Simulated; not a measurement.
{"formula": "VFeNiSi", "space_group": "F-43m", "property": "Bader charges", "method": {"name": "r²SCAN, with Bader's analysis of the density", "program": "our DFT code", "known_error": "In our tests on over 100 crystals, our DFT code's and VASP's mean charges of an element differed by 0.01 e in the median, and by about 0.3 e at most, in perchlorates, where our DFT code's match a calculation with all the electrons."}, "notes": ["Sites are numbered by element in the order of the structure's list, and are given only where an element's atoms differ by 0.05 e or more.", "A range is over the atoms of one site, which the magnetic order or its distortion makes unlike.", "A Bader charge is not an oxidation state: in a salt it's usually smaller, and in an alloy it also counts how the atoms share the space.", "Our own script averages the atoms' charges, and gives any maximum of the density on a bond between two like atoms of a non-metal or metalloid to those atoms.", "Electrons between the atoms, as in an electride, count as an atom's unless the density has a maximum there.", "The remaining notes are on the crystal's structure and ground state.", "r²SCAN puts the magnetic metals Cr, Fe and Co too low in energy beside many of their compounds, so one that has been made can seem unstable, most of all where that element is among its competing phases.", "r²SCAN can give a metal moments that are too large, or that the real one lacks, and can choose the wrong order."], "caution": "The crystal's structure or ground state is in some doubt; see the notes after the results.", "values": {"mean_charges_e": {"V": 1.04, "Fe": -0.31, "Ni": -0.52, "Si": -0.21}, "charges_of_unlike_sites_e": {"Fe": {"from": -0.35, "to": -0.26}}, "mean_basin_volumes_Å3": {"V": 9.2, "Fe": 11.6, "Ni": 11.6, "Si": 13.0}}, "structure": {"cell": {"a": 5.667}, "sites": [["V", "4a", 0, 0, 0], ["Fe", "4c", 0.25, 0.25, 0.25], ["Ni", "4d", 0.75, 0.75, 0.75], ["Si", "4b", 0.5, 0.5, 0.5]], "relaxed_in": "r²SCAN", "starting_structure": "a calculated one from the Alexandria database"}, "ground_state": {"method": "r²SCAN", "program": "our DFT code", "energy_above_hull_meV_per_atom": 113, "magnetic_order": "ferrimagnetic"}, "notes_on_the_results": {"notes": ["The remaining notes are on the crystal's structure and ground state.", "The crystal's relaxation moved far from the starting structure.", "The crystal's relaxation began in space group I-4m2 with 4 atoms in the primitive cell, and ended within 0.03 Å of the higher symmetry of space group F-43m.", "In its magnetic order, a distortion shifts atoms by up to 0.01 Å, which is averaged out in the structure that is given."]}, "run_times": {"this_property": ["Our DFT code, r²SCAN single point with Bader charges (8 atoms, 864 k-points, spin-polarised): 2.8 min on 4 vCPUs (Intel Xeon)."]}}